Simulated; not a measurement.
{"formula": "Bi4Al7CrO18", "space_group": "P2", "property": "band gap and magnetic moments under pressure", "method": {"name": "r²SCAN+U (U = 1 eV on Cr), from cells of slightly less and more volume with the shape and atoms relaxed, at 0 K", "program": "dft", "known_error": "In our tests of r²SCAN on nine mostly stiff crystals without moments, the gap's dE/d ln V was on average 1.0 eV from the measured one and its dE/dP 7 meV per GPa, though a soft crystal's error per GPa can be many times that, and those tests say nothing of a magnet's slopes."}, "notes": ["The slopes leave out spin–orbit coupling, which can change them.", "The remaining notes are on the crystal's structure and ground state.", "In our tests on oxides, the gap in r²SCAN with a U missed measured ones by 0.5 eV on average, and was about as often too wide as too narrow.", "With spin–orbit coupling a gap in r²SCAN+U is usually too narrow, so it needn't be nearer the real one than the gap without.", "r²SCAN+U can choose the wrong magnetic order, or give one to a crystal that really has none."], "caution": "The crystal's structure or ground state is in some doubt; see the notes after the results.", "values": {"gap_slope_with_pressure_meV_per_GPa": -41.1, "gap_slope_with_log_volume_eV": 4.88, "least_direct_gap_slope_with_log_volume_eV": 4.84, "log_moment_slope_with_log_volume": 0.08, "hydrostatic_bulk_modulus_GPa": 119}, "structure": {"cell": {"a": 7.76, "b": 5.742, "c": 8.148, "beta": 90.08}, "sites": [["Bi", "2e", 0.1703, 0.0003, 0.6687], ["Bi", "2e", 0.327, 0, 0.1669], ["Al", "1a", 0, 0.2636, 0], ["Al", "1a", 0, 0.7408, 0], ["Al", "1d", 0.5, 0.7408, 0.5], ["Al", "2e", 0.1464, 0.5033, 0.3379], ["Al", "2e", 0.3505, 0.5044, 0.8403], ["Cr", "1d", 0.5, 0.2599, 0.5], ["O", "1b", 0, 0.5021, 0.5], ["O", "1c", 0.5, 0.5098, 0], ["O", "2e", 0.1237, 0.7512, 0.2059], ["O", "2e", 0.1265, 0.2537, 0.2068], ["O", "2e", 0.1375, 0.5023, 0.9149], ["O", "2e", 0.1417, 0.0021, 0.933], ["O", "2e", 0.3539, 0.9923, 0.4315], ["O", "2e", 0.3596, 0.5125, 0.4108], ["O", "2e", 0.3708, 0.2518, 0.7133], ["O", "2e", 0.3719, 0.7504, 0.7072]], "relaxed_in": "r²SCAN+U (U = 1 eV on Cr)", "starting_structure": "a calculated one from the Materials Project"}, "ground_state": {"method": "r²SCAN+U", "program": "dft", "energy_above_hull_meV_per_atom": 0, "band_gap_eV": 2.54, "band_gap_with_spin_orbit_eV": 2.38, "magnetic_order": "ferromagnetic", "kind_of_order_is_decided_in_this_method": false}, "notes_on_the_results": {"notes": ["With 2% less and more volume (steps of 0.02 in ln V), and the shape and atoms relaxed, in the same magnetic order, the pressure changes by +2.48 and −2.27 GPa, which is a bulk modulus of 119 GPa. Each 1% of volume changes a by 0.41%, b by 0.29% and c by 0.30%, and the angles too.", "The r²SCAN+U gap changes by −98 meV when squeezed and by +97 meV when stretched, so dE/d ln V is 4.88 eV and dE/dP is −41.1 meV per GPa.", "The least direct gap changes by −98 meV when squeezed and by +96 meV when stretched, so its dE/d ln V is 4.84 eV and its dE/dP is −40.7 meV per GPa.", "The integral of the spin density's size, which is 0.11 μB per atom, changes by −0.16% when squeezed and by +0.17% when stretched, so d ln m/d ln V is 0.08. The net moment doesn't change.", "The remaining notes are on the crystal's structure and ground state.", "The magnetic order is undecided, since the lowest states are too close to rank with confidence.", "The gap depends on the order: in r²SCAN+U and on the same k-points, another state, with opposed spins and no net moment, has a gap that is 0.09 eV wider."]}, "run_times": {"this_property": ["r²SCAN+U relaxation in a fixed cell, 7 runs (30 atoms, 120 k-points, spin-polarised): from 70 s (3 steps) to 2.5 min (5 steps) on 16 vCPUs (AMD EPYC), summing to 13 min.", "r²SCAN+U single point with band energies, 3 runs (30 atoms, 120 k-points, bands at 35 k-points, spin-polarised): 42 to 53 s each on 16 vCPUs (AMD EPYC), summing to 2.3 min.", "Together these used 4.1 vCPU-hours."]}}